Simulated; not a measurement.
{"formula": "ScMgPt", "space_group": "Cmcm", "property": "relaxed structure and formation energy", "method": {"name": "r²SCAN", "program": "our DFT code", "known_error": "On alloys and other crystals with few anions or none in our tests, it missed measured formation enthalpies by 0.05 eV per atom and volumes by 1.5% on average. Its competing phases and elements may have used any of our builds. Put on one zero, their energies agreed within 0.13 meV per atom in nine of ten, but about one magnetic run in fifty ended in another state."}, "notes": ["A learned potential took the relaxation's first steps, and DFT finished it. No distortion of lower symmetry was looked for, except any that an order of spins or orbitals brings, so the crystal may be unstable against one.", "The values with spin–orbit coupling rest on a further run, with no atom moved. All the others leave it out. In our tests on six compounds, our DFT code and VASP differed by 0.01 eV per atom on average in the coupling's effect on the formation energy.", "The hull is built from a list of measured and predicted phases of these elements, in the same method. Most of those were relaxed by a learned potential and then loosely by DFT, which in a few left the potential's cell as it was.", "In our tests the cohesive energies of 22 transition metals missed by 0.4 eV per atom on average, and a compound carries its elements' errors in proportion.", "The states at the Fermi level are averaged over about 0.1 eV.", "The formation energy is relative to hcp Sc (ferromagnetic in r²SCAN, unlike the real metal; the moments lower that metal by about 40 meV per Sc atom), hcp Mg and fcc Pt."], "structure": {"cell": {"a": 4.333, "b": 9.233, "c": 5.59}, "sites": [["Sc", "4c", 0, 0.2973, 0.25], ["Mg", "4a", 0, 0, 0], ["Pt", "4c", 0, 0.6085, 0.25]], "relaxed_in": "r²SCAN", "before_relaxation": {"source": "a calculated one, made by putting other elements into a structure from the Materials Project or the Crystallography Open Database and relaxing it with the learned potential PET-OMat", "space_group": "Cmcm", "cell": {"a": 4.408, "b": 9.237, "c": 5.562}, "sites": [["Sc", "4c", 0, 0.2988, 0.25], ["Mg", "4a", 0, 0, 0], ["Pt", "4c", 0, 0.6108, 0.25]]}}, "values": {"formation_energy_eV_per_atom": -0.943, "energy_above_hull_meV_per_atom": 9, "cohesive_energy_eV_per_atom": 4.75, "band_gap_eV": 0.0, "states_at_fermi_level_per_eV_per_atom": 0.61, "unenhanced_sommerfeld_coefficient_mJ_per_K2_per_mol_of_atoms": 1.44, "density_g_per_cm3": 7.85, "volume_Å3_per_atom": 18.64, "magnetic_order": "none", "formation_energy_with_spin_orbit_eV_per_atom": -0.93, "band_gap_with_spin_orbit_eV": 0.0, "states_at_fermi_level_with_spin_orbit_per_eV_per_atom": 0.6, "dimensions_of_bonding": 3, "is_polar": false, "nearest_neighbours_Å": {"Mg–Pt": 2.77, "Sc–Pt": 2.78}, "neighbours": {"Sc": "5 Pt (2 at 2.78, 1 at 2.87 and 2 at 2.93 Å), 6 Mg (2 at 3.08 and 4 at 3.19 Å) and 4 Sc at 3.64 Å", "Mg": "4 Pt at 2.77 Å, 2 Mg at 2.79 Å and 6 Sc (2 at 3.08 and 4 at 3.19 Å)", "Pt": "4 Mg at 2.77 Å and 5 Sc (2 at 2.78, 1 at 2.87 and 2 at 2.93 Å)"}, "shortest_distances_of_other_pairs_Å": {"Pt–Pt": 3.44}, "lowest_mixture_of_other_formulas": [{"formula": "Sc3Mg2Pt3", "space_group": "P6_3/mcm", "share_of_atoms": 0.533, "formation_energy_eV_per_atom": -1.045, "structure_is_from": "Alexandria"}, {"formula": "Mg3Pt", "space_group": "P6_3cm", "share_of_atoms": 0.267, "formation_energy_eV_per_atom": -0.62, "structure_is_from": "the Materials Project"}, {"formula": "Sc2Pt", "space_group": "Pnma", "share_of_atoms": 0.2, "formation_energy_eV_per_atom": -1.047, "structure_is_from": "the Materials Project"}], "energy_above_that_mixture_meV_per_atom": -11}, "notes_on_the_results": {"notes": ["The crystal lies 9 meV per atom above another structure of this formula, one from our own calculations in space group Pnma. That structure has a formation energy of −0.952 eV per atom and 18.9 Å³ per atom, and is listed with 12 atoms in its primitive cell. On its own mesh of k-points, that structure's gap is zero in r²SCAN.", "The relaxed crystal is itself among the listed phases, one built by analogy with a form of ScPtZn.", "No lower state came from starting with parallel or opposed spins."]}, "run_times": {"relaxation_and_ground_state": ["The learned potential PET-MAD, first guess at the structure, which DFT may not use (6 atoms): 11 s on 4 vCPUs (AMD EPYC).", "Our DFT code, r²SCAN single point, 10 runs: from 6 s (6 atoms, 300 k-points, light settings) to 27 s (12 atoms, 150 k-points, spin-polarised, light settings) on 4 vCPUs (AMD EPYC), summing to 2.5 min.", "Our DFT code, r²SCAN single point, 2 runs (12 atoms, 192 k-points, spin-polarised, light settings): 13 to 18 s each on 16 vCPUs (AMD EPYC).", "Our DFT code, r²SCAN relaxation (6 atoms, 320 k-points, 6 steps): 13 s on 4 vCPUs (AMD EPYC).", "Our DFT code, r²SCAN single point with band energies (6 atoms, 480 k-points, bands at 330 k-points): 7 s on 16 vCPUs (AMD EPYC).", "Our DFT code, r²SCAN single point with density of states (6 atoms, 300 k-points, 2,400-point k-mesh for the density of states): 7 s on 16 vCPUs (AMD EPYC).", "Our DFT code, r²SCAN+SOC single point with density of states (6 atoms, 300 k-points, 2,400-point k-mesh for the density of states): 26 s on 16 vCPUs (AMD EPYC).", "Together these used 30 vCPU-minutes."]}}